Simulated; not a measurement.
{"formula": "FrAmNb2O7", "space_group": "Pmc2_1", "property": "Bader charges", "method": {"name": "r²SCAN, with Bader's analysis of the density", "program": "our DFT code", "known_error": "In our tests on over 100 crystals, our DFT code's and VASP's mean charges of an element differed by 0.01 e in the median, and by about 0.3 e at most, in perchlorates, where our DFT code's match a calculation with all the electrons."}, "notes": ["Sites are numbered by element in the order of the structure's list, and are given only where an element's atoms differ by 0.05 e or more.", "A Bader charge is not an oxidation state: in a salt it's usually smaller, and in an alloy it also counts how the atoms share the space.", "Our own script averages the atoms' charges, and gives any maximum of the density on a bond between two like atoms of a non-metal or metalloid to those atoms.", "The values leave out spin–orbit coupling.", "The remaining notes are on the crystal's structure and ground state.", "Nearly all the compounds of Am and Fr from which the hull is built are copies of like elements' compounds, so a missing competing phase is likelier than usual.", "A partly filled 5f shell has several states in r²SCAN, and a calculation can end in one that is up to 0.1 eV per atom above the lowest, with another gap and another ranking of the magnetic orders. In our tests against measurement, r²SCAN bound trivalent americium too weakly, by about 0.8 eV for each Am atom, and tetravalent by 0.4. So it can make americium divalent where it really isn't.", "The ground state's moments on americium are the spins alone, without the orbital moments that spin–orbit coupling brings. In trivalent americium, the usual kind, the orbital moment cancels the spin, so americium may really have no moment.", "r²SCAN puts the filled 5f levels of americium too high and the empty ones too low, so the real gap may be much wider than r²SCAN's, as it was by 1.5 to 2 eV in our tests of three dioxides.", "r²SCAN can choose the wrong magnetic order, or give one to a crystal that really has none."], "caution": "The crystal's structure or ground state is in some doubt; see the notes after the results.", "structure": {"cell": {"a": 11.452, "b": 5.447, "c": 5.478}, "sites": [["Fr", "2a", 0, 0.2404, 0], ["Am", "2b", 0.5, 0.2444, 0.024], ["Nb", "4c", 0.3017, 0.2494, 0.49], ["O", "2b", 0.5, 0.1775, 0.4609], ["O", "4c", 0.1491, 0.2933, 0.4966], ["O", "4c", 0.3148, 0.0557, 0.1735], ["O", "4c", 0.3558, 0.4627, 0.7646]], "relaxed_in": "r²SCAN", "starting_structure": "a guess, made by putting other elements into another crystal's structure, with its cell estimated from like compounds, by learned potentials and a fit to DFT's volumes"}, "values": {"mean_charges_e": {"Fr": 0.91, "Am": 2.12, "Nb": 2.82, "O": -1.24}, "charges_of_unlike_sites_e": {"O1": -1.35, "O2": -1.11, "O3": -1.25, "O4": -1.3}, "mean_basin_volumes_Å3": {"Fr": 35.8, "Am": 16.5, "Nb": 9.4, "O": 14.2}}, "ground_state": {"method": "r²SCAN", "program": "our DFT code", "energy_above_hull_meV_per_atom": 17, "magnetic_order": "ferromagnetic", "kind_of_order_is_decided_in_this_method": false}, "notes_on_the_results": {"notes": ["The remaining notes are on the crystal's structure and ground state.", "The magnetic order is undecided, since the lowest states are too close to rank with confidence."]}, "run_times": {"this_property": ["Our DFT code, r²SCAN single point with Bader charges (22 atoms, 128 k-points, spin-polarised): 63 s on 16 vCPUs (AMD EPYC)."]}}